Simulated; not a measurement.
{"formula": "ScMgSn2", "space_group": "P4/mmm", "property": "Mössbauer parameters", "of": {"nucleus": "119Sn"}, "method": {"name": "r²SCAN", "program": "dft", "known_error": "In our tests its isomer shifts missed 27 measured ones by 0.12 mm/s on average, and its splittings were typically a quarter off, and too large for tin(II)."}, "notes": ["The parameters are for atoms at rest. Velocities are for the γ ray of 23.87 keV. The splitting has the sign of eQVzz, for the excited level's tabulated quadrupole moment Q of −132 mb (Stone, IAEA, INDC(NDS)-0833, 2021).", "The isomer shift is against CaSnO₃ or SnO₂, from the density at the nucleus by a straight line that is fitted to the measured shifts of 27 sites. How well it ranks similar crystals hasn't been tested.", "Spin–orbit coupling is left out, which can move the gradients at and beside Sn. In our tests it moved some heavy elements' by next to nothing, and Bi's in Bi₂Se₃ by over half."], "structure": {"cell": {"a": 4.644, "c": 4.206}, "sites": [["Sc", "1a", 0, 0, 0], ["Mg", "1c", 0.5, 0.5, 0], ["Sn", "2e", 0, 0.5, 0.5]], "relaxed_in": "r²SCAN", "starting_structure": "a calculated one from the Alexandria database"}, "values": {"sites": {"Sn": {"isomer_shift_mm_per_s": 2.2, "quadrupole_splitting_mm_per_s": 1.45, "Vzz_1e21_V_per_m2": -16.0, "asymmetry": 0.78, "Vzz_axis": "along c"}}}, "ground_state": {"method": "r²SCAN", "program": "dft", "energy_above_hull_meV_per_atom": 62, "magnetic_order": "none"}, "notes_on_the_results": {"notes": ["By Löwdin's projections, Sn's valence shell holds 1.58 s and 3.20 p electrons, of which the p orbital along the axis of Vzz holds 1.27 electrons, and the two across it 0.96 each on average. These counts move charge from anions to cations, so they compare only between sites with like neighbours, and to about 0.03 electron. In our tests such counts followed large changes of a gradient, but not always those of about 10%. In a few test crystals an s electron was worth about +3.6 mm/s of shift, and a p electron −0.4."]}, "run_times": {"this_property": ["r²SCAN single point with electric field gradients (4 atoms, 10,982 k-points): 12 s on 16 vCPUs (AMD EPYC).", "r²SCAN single point with electric field gradients (4 atoms, 4,212 k-points): 16 s on 4 vCPUs (AMD EPYC).", "r²SCAN single point (4 atoms, 2,156 k-points): 17 s on 4 vCPUs (AMD EPYC).", "Together these used 5.4 vCPU-minutes."]}}